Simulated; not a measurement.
{"formula": "Sr2InBi5", "space_group": "I4/mmm", "property": "Bader charges", "method": {"name": "r²SCAN+rVV10, with Bader's analysis of the density", "program": "our DFT code", "known_error": "In our tests on over 100 crystals, our DFT code's and VASP's mean charges of an element differed by 0.01 e in the median, and by about 0.3 e at most, in perchlorates, where our DFT code's match a calculation with all the electrons."}, "notes": ["Sites are numbered by element in the order of the structure's list, and are given only where an element's atoms differ by 0.05 e or more.", "A Bader charge is not an oxidation state: in a salt it's usually smaller, and in an alloy it also counts how the atoms share the space.", "Our own script averages the atoms' charges, and gives any maximum of the density on a bond between two like atoms of a non-metal or metalloid to those atoms.", "Electrons between the atoms, as in an electride, count as an atom's unless the density has a maximum there.", "The values leave out spin–orbit coupling."], "values": {"mean_charges_e": {"Sr": 1.34, "In": -0.09, "Bi": -0.52}, "charges_of_unlike_sites_e": {"Bi1": -0.39, "Bi2": -0.55}, "mean_basin_volumes_Å3": {"Sr": 19.7, "In": 29.9, "Bi": 35.9}}, "structure": {"cell": {"a": 7.166, "c": 9.699}, "sites": [["Sr", "4c", 0, 0.5, 0], ["In", "2a", 0, 0, 0], ["Bi", "2b", 0, 0, 0.5], ["Bi", "8f", 0.25, 0.25, 0.25]], "relaxed_in": "r²SCAN+rVV10", "starting_structure": "a calculated one from the Alexandria database"}, "ground_state": {"method": "r²SCAN+rVV10", "program": "our DFT code", "energy_above_hull_meV_per_atom": 57, "magnetic_order": "none"}, "notes_on_the_results": {"notes": ["The remaining notes are on the crystal's structure and ground state.", "The crystal's relaxation began in space group Fmmm with 8 atoms in the primitive cell, and ended within 0.03 Å of the higher symmetry of space group I4/mmm."]}, "run_times": {"this_property": ["Our DFT code, r²SCAN+rVV10 single point with Bader charges (8 atoms, 7×7×7 k-mesh): 29 s on 4 vCPUs (AMD EPYC)."]}}